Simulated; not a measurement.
{"formula": "Ac3ONSe2", "space_group": "C2/m", "property": "relaxed structure and formation energy", "method": {"name": "r²SCAN+rVV10", "program": "dft", "known_error": "On compounds with a large volume per atom in our tests, it missed measured formation enthalpies by 0.06 eV per atom and volumes by 1.7% on average."}, "notes": ["A learned potential took the relaxation's first steps, and DFT finished it. No distortion of lower symmetry was looked for, except any that an order of spins or orbitals brings, so the crystal may be unstable against one.", "The values with spin–orbit coupling rest on a further run, with no atom moved. All the others leave it out.", "The hull is built from a list of measured and predicted phases of these elements, in the same method. Most of those were relaxed by a learned potential and then loosely by DFT, which in a few left the potential's cell as it was.", "A label such as Ac1 counts that element's sites, in the structure's order.", "Our list of phases has no other structure of this formula, so none was compared.", "Actinium has no stable isotope, so this crystal is radioactive.", "The gap in r²SCAN+rVV10 is typically 20 to 30% too narrow, by our tests."], "structure": {"cell": {"a": 16.685, "b": 4.283, "c": 10.265, "beta": 92.09}, "sites": [["Ac", "4i", 0.0234, 0, 0.2804], ["Ac", "4i", 0.2113, 0, 0.6715], ["Ac", "4i", 0.386, 0, 0.0425], ["O", "4i", 0.4763, 0, 0.8481], ["N", "4i", 0.1106, 0, 0.8215], ["Se", "4i", 0.2012, 0, 0.1617], ["Se", "4i", 0.3859, 0, 0.4966]], "relaxed_in": "r²SCAN+rVV10", "before_relaxation": {"source": "a guess, made by putting other elements into another crystal's structure, and relaxing or resizing it with learned potentials", "space_group": "C2/m", "cell": {"a": 16.668, "b": 4.282, "c": 10.39, "beta": 95.05}, "sites": [["Ac", "4i", 0.0349, 0, 0.2739], ["Ac", "4i", 0.206, 0, 0.6718], ["Ac", "4i", 0.3882, 0, 0.0493], ["O", "4i", 0.4698, 0, 0.8533], ["N", "4i", 0.1038, 0, 0.8141], ["Se", "4i", 0.2057, 0, 0.1522], ["Se", "4i", 0.379, 0, 0.5134]]}}, "values": {"formation_energy_eV_per_atom": -2.533, "energy_above_hull_meV_per_atom": 19, "cohesive_energy_eV_per_atom": 6.04, "band_gap_eV": 1.94, "gap_is_direct": false, "least_direct_gap_eV": 2.14, "density_g_per_cm3": 7.87, "volume_Å3_per_atom": 26.18, "magnetic_order": "none", "formation_energy_with_spin_orbit_eV_per_atom": -2.528, "band_gap_with_spin_orbit_eV": 1.88, "least_direct_gap_with_spin_orbit_eV": 2.12, "dimensions_of_bonding": 3, "is_polar": false, "nearest_neighbours_Å": {"Ac–N": 2.32, "Ac–O": 2.52, "Ac–Se": 3.08}, "neighbours": {"Ac1": "1 N at 2.43 Å, 2 O at 2.52 Å and 5 Se (1 at 3.25, 2 at 3.44 and 2 at 3.89 Å)", "Ac2": "1 N at 2.32 Å and 5 Se (2 at 3.08, 2 at 3.16 and 1 at 3.48 Å) [AcNSe₅ octahedron, uneven bonds, angles 84 to 98°]", "Ac3": "2 O at 2.52 and 2.54 Å, 2 N at 2.56 Å and 3 Se (2 at 3.30 and 1 at 3.36 Å)", "O": "4 Ac (3 at 2.52 and 1 at 2.54 Å)", "N": "4 Ac (1 at 2.32, 1 at 2.43 and 2 at 2.56 Å)", "Se1": "6 Ac at 3.08 to 3.36 Å", "Se2": "7 Ac at 3.16 to 3.89 Å"}, "shortest_distances_of_other_pairs_Å": {"Ac–Ac": 3.92}, "lowest_mixture_of_other_formulas": [{"formula": "Ac4N2Se3", "space_group": "Pnma", "share_of_atoms": 0.643, "formation_energy_eV_per_atom": -2.077, "structure_is_by_analogy": true}, {"formula": "Ac2O2Se", "space_group": "I4/mmm", "share_of_atoms": 0.357, "formation_energy_eV_per_atom": -3.406, "structure_is_from": "our own calculations"}], "energy_above_that_mixture_meV_per_atom": 19}, "notes_on_the_results": {"notes": ["Through its 2 O, 1 N and 5 Se, Ac1 shares faces with 4 Ac, edges with 9 Ac, and corners with 7 Ac. Through its 1 N and 5 Se, Ac2 shares a face with 1 Ac, edges with 10 Ac, and corners with 8 Ac (Ac–Se–Ac 111 to 174°). Through its 2 O, 2 N and 3 Se, Ac3 shares edges with 12 Ac, and corners with 3 Ac.", "The formation energy is relative to fcc Ac, O₂ molecules, N₂ molecules and trigonal Se.", "No moments survive from a start with parallel spins.", "The band gap is indirect, from a point near k = (0.09, 0.4, 0.09) to the zone-boundary point k = (1, 0, 0). The least direct gap lies at the zone-boundary point k = (1, 0, 0). Here k is in the reciprocal axes of the conventional cell."]}, "run_times": {"relaxation_and_ground_state": ["The learned potential PET-MAD, first guess at the structure, which DFT may not use (14 atoms): 10 s on 4 vCPUs (AMD EPYC).", "r²SCAN+rVV10 single point, 2 runs (14 atoms): 34 s (108 k-points) and 38 s (36 k-points, spin-polarised) on 16 vCPUs (Intel Xeon).", "r²SCAN+rVV10 single point (14 atoms, 25 k-points): 58 s on 4 vCPUs (Intel Xeon).", "r²SCAN+rVV10 relaxation (14 atoms, 36 k-points, 15 steps): 87 s on 16 vCPUs (AMD EPYC).", "r²SCAN+rVV10 single point with band energies, 2 runs (14 atoms, 36 k-points): 20 s (bands at 20 k-points) and 41 s (bands at 64 k-points) on 16 vCPUs (Intel Xeon).", "r²SCAN+rVV10 single point with band energies (14 atoms, 36 k-points, bands at 15 k-points): 51 s on 4 vCPUs (Intel Xeon).", "r²SCAN+rVV10+SOC single point with band energies (14 atoms, 25 k-points, bands at 12 k-points): 1.8 min on 16 vCPUs (Intel Xeon).", "Together these used 95 vCPU-minutes."]}}